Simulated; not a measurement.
{"material": "amorphous Hf₀.₇Mg₀.₃O₁.₂₄N₀.₃₁ on SiGe", "family": "amorphous insulators on silicon, germanium and other cubic channels", "design": {"channel": "SiGe", "host": "Hf", "guest": "Mg", "share": 0.3, "nitrogen": 0.2}, "what": "one periodic stack of amorphous Hf₀.₇Mg₀.₃O₁.₂₄N₀.₃₁ and SiGe(001), with two interfaces", "formula": "Hf35Mg15Ge44N18O74Si44", "method": "A stack is periodic, with two abrupt interfaces on SiGe(001), and has no native oxide, interlayer, hydrogen or fixed charge. The insulator has just enough extra anions to take the electrons of the faces' cut bonds. The channel is an unstrained, ordered cell of eight atoms, and not a random alloy. The insulator was melted and quenched between the faces by the learned potential PET-MAD, with every mass set to 25 u, under restraints that keep the channel whole, its back bonds free of anions, the anions apart and the film unpolarised. Then r²SCAN relaxed it for up to about eight steps at one k-point, with the channel's inner planes held, and lined up the two sides by the potentials at their atoms. The insulator's edges are medians over 6 cells of the glass alone, which PET-MAD quenched and r²SCAN relaxed. They are from PBE0 with 1/ε∞ of exact exchange, in one snapshot of PET-MAD's zero-point and 300 K vibrations. The channel's edges are HSE06's at r²SCAN's lattice, with the valence edge raised as spin–orbit coupling raises r²SCAN's. The code is our DFT code, but for the channel's lattice and spin–orbit shift and the glass's ε∞, which are VASP's.", "check_against_measurements": {"summary": "This method failed its check, against internal photoemission from one group on 12 channels and photoemission from seven groups on silicon. Between channels, a change in the insulator's conduction edge over the channel's valence edge was 0.68 eV off (root mean square), where 0.5 was allowed and predicting no change gives 0.70. A change of insulator was 0.69 eV off for electrons, against 0.64, and 0.87 for holes, against 0.92. Without silica, both were about twice as far off as predicting no change. Against internal photoemission, the conduction edges of insulators other than silica lay 0.5 eV too low on silicon, on average, and 0.5 eV too high on germanium. Barriers for holes were 0.7 eV too high on average, and Al₂O₃'s and HfO₂'s on silicon 0.9 to 2.3 eV too high. Nine of the alloy channels weren't compared, SiGe among them. The channel's gap, which the barrier for electrons subtracts, is unchecked, as are the density, the permittivity and the bonds.", "properties": {}}, "caveats": ["The potential feels no long-range field, and it sets where the ions near the interface end up, and so the interface's dipole. Melting eight pairs again in r²SCAN moved their mean barriers by up to 0.7 eV, and the standard errors leave that out.", "A stack has a gap if r²SCAN gives it over 0.3 eV at its one k-point. The others are averaged in, and the mean is unsound if they are the majority.", "By our own rule, a cell is partly crystallised if its cations' strongest Bragg peak is over half a perfect crystal's. Glassy ones have 0.15 to 0.4 of it, and some lie between.", "The hybrid's gaps of these glasses can miss those of real films by about 2 eV either way. Silica's is 9.9 eV against a measured 8.9 (Afanas'ev and Stesmans, 2000)."], "this_stack": {"electron_barrier_ev": 1.674, "hole_barrier_ev": 2.216, "r2scan_gap_at_one_k_point_ev": 0.404}, "mean_of_all_stacks": {"electron_barrier_ev": 1.957, "hole_barrier_ev": 1.932, "percent_with_a_gap": 70.0}, "partly_crystallised": false, "strongest_bragg_peak_of_the_cations": 0.318, "mean_atom_of_the_channel_faces": {"bonds_to_insulator_anions": 1.875, "bonds_to_insulator_cations": 0.0, "bonds_along_the_face": 0.0, "share_with_under_four_bonds": 0.125}, "largest_force_left_ev_angstrom": 0.066, "quench_ps": 13.8, "structure_from_learned_potential": {"lattice_angstrom": [[11.106, 0.0, 0.0], [0.0, 11.106, 0.0], [0.0, 0.0, 31.301]], "sites_fractional": [["Si", 0.0425, 0.024, 0.4521], ["Ge", 0.2529, 0.2401, 0.438], ["Si", 0.9839, 0.4728, 0.4516], ["Ge", 0.2869, 0.7829, 0.4392], ["Si", 0.5038, 0.9786, 0.4443], ["Ge", 0.7589, 0.2572, 0.4542], ["Si", 0.4636, 0.4539, 0.4446], ["Ge", 0.7517, 0.721, 0.4443], ["Si", 0.1164, 0.3717, 0.4006], ["Ge", 0.3912, 0.1145, 0.3977], ["Si", 0.1276, 0.8857, 0.4002], ["Ge", 0.3839, 0.6162, 0.4004], ["Si", 0.6225, 0.3645, 0.4025], ["Ge", 0.8864, 0.1252, 0.4064], ["Si", 0.6283, 0.8616, 0.4002], ["Ge", 0.8931, 0.6132, 0.4001], ["Si", 0.9996, 0.2466, 0.356], ["Ge", 0.25, 0.0035, 0.3541], ["Si", 0.0067, 0.7527, 0.3565], ["Ge", 0.2429, 0.5003, 0.3565], ["Si", 0.5054, 0.2487, 0.3549], ["Ge", 0.7532, 0.0004, 0.359], ["Si", 0.504, 0.744, 0.355], ["Ge", 0.7445, 0.4988, 0.3571], ["Si", 0.1223, 0.125, 0.3105], ["Ge", 0.3778, 0.375, 0.3105], ["Si", 0.1223, 0.625, 0.3105], ["Ge", 0.3778, 0.875, 0.3105], ["Si", 0.6223, 0.125, 0.3105], ["Ge", 0.8778, 0.375, 0.3105], ["Si", 0.6223, 0.625, 0.3105], ["Ge", 0.8778, 0.875, 0.3105], ["Si", 0.0027, 0.0, 0.2661], ["Ge", 0.2472, 0.25, 0.2661], ["Si", 0.0027, 0.5, 0.2661], ["Ge", 0.2472, 0.75, 0.2661], ["Si", 0.5027, 0.0, 0.2661], ["Ge", 0.7472, 0.25, 0.2661], ["Si", 0.5027, 0.5, 0.2661], ["Ge", 0.7472, 0.75, 0.2661], ["Si", 0.1223, 0.375, 0.2218], ["Ge", 0.3778, 0.125, 0.2218], ["Si", 0.1223, 0.875, 0.2218], ["Ge", 0.3778, 0.625, 0.2218], ["Si", 0.6223, 0.375, 0.2218], ["Ge", 0.8778, 0.125, 0.2218], ["Si", 0.6223, 0.875, 0.2218], ["Ge", 0.8778, 0.625, 0.2218], ["Si", 0.0027, 0.25, 0.1774], ["Ge", 0.2472, 0.0, 0.1774], ["Si", 0.0027, 0.75, 0.1774], ["Ge", 0.2472, 0.5, 0.1774], ["Si", 0.5027, 0.25, 0.1774], ["Ge", 0.7472, 0.0, 0.1774], ["Si", 0.5027, 0.75, 0.1774], ["Ge", 0.7472, 0.5, 0.1774], ["Si", 0.1223, 0.125, 0.1331], ["Ge", 0.3778, 0.375, 0.1331], ["Si", 0.1223, 0.625, 0.1331], ["Ge", 0.3778, 0.875, 0.1331], ["Si", 0.6223, 0.125, 0.1331], ["Ge", 0.8778, 0.375, 0.1331], ["Si", 0.6223, 0.625, 0.1331], ["Ge", 0.8778, 0.875, 0.1331], ["Si", 0.0106, 0.9985, 0.0889], ["Ge", 0.2462, 0.2466, 0.0858], ["Si", 0.0024, 0.5009, 0.0862], ["Ge", 0.2453, 0.7481, 0.0883], ["Si", 0.5004, 0.006, 0.0881], ["Ge", 0.748, 0.2518, 0.0863], ["Si", 0.499, 0.5043, 0.0904], ["Ge", 0.7492, 0.7483, 0.0901], ["Si", 0.1214, 0.3742, 0.0406], ["Ge", 0.3808, 0.1249, 0.0385], ["Si", 0.1292, 0.8748, 0.0424], ["Ge", 0.3791, 0.6278, 0.0449], ["Si", 0.6165, 0.388, 0.0453], ["Ge", 0.8952, 0.1293, 0.0455], ["Si", 0.6212, 0.8742, 0.0485], ["Ge", 0.879, 0.6325, 0.0425], ["Si", 0.0104, 0.2446, 0.9945], ["Ge", 0.2852, 0.956, 0.9919], ["Si", 0.9898, 0.7723, 0.9986], ["Ge", 0.2726, 0.4839, 0.9978], ["Si", 0.484, 0.2832, 0.0001], ["Ge", 0.7785, 0.9766, 0.0098], ["Si", 0.5012, 0.7567, 0.0029], ["Ge", 0.702, 0.5554, 0.0034], ["Mg", 0.0929, 0.2022, 0.7705], ["Hf", 0.6338, 0.6329, 0.9085], ["O", 0.6436, 0.3313, 0.7922], ["O", 0.4237, 0.3937, 0.8329], ["Hf", 0.393, 0.8655, 0.889], ["Mg", 0.8793, 0.8326, 0.5215], ["O", 0.9045, 0.8784, 0.7257], ["O", 0.4465, 0.126, 0.7919], ["O", 0.9914, 0.7238, 0.559], ["Hf", 0.6979, 0.7947, 0.6066], ["O", 0.908, 0.3161, 0.9685], ["O", 0.973, 0.1642, 0.5534], ["O", 0.4833, 0.1589, 0.7075], ["O", 0.5131, 0.997, 0.9042], ["O", 0.6572, 0.683, 0.8366], ["O", 0.9664, 0.4815, 0.5946], ["Mg", 0.8268, 0.9183, 0.9184], ["Hf", 0.6031, 0.091, 0.5383], ["Mg", 0.8707, 0.5526, 0.5365], ["O", 0.9996, 0.9497, 0.6142], ["O", 0.2241, 0.2951, 0.8027], ["O", 0.2536, 0.5131, 0.552], ["O", 0.0699, 0.2778, 0.6222], ["Hf", 0.7886, 0.7483, 0.7035], ["Hf", 0.4112, 0.3157, 0.6763], ["O", 0.6517, 0.9205, 0.6564], ["Hf", 0.315, 0.4758, 0.7839], ["Mg", 0.7845, 0.9284, 0.7706], ["O", 0.2324, 0.7914, 0.8669], ["O", 0.7933, 0.3655, 0.6416], ["O", 0.7505, 0.5149, 0.9507], ["O", 0.7639, 0.916, 0.5631], ["O", 0.8562, 0.8671, 0.8228], ["Mg", 0.1039, 0.8357, 0.908], ["Mg", 0.5895, 0.0082, 0.8397], ["O", 0.5292, 0.2092, 0.8674], ["O", 0.2334, 0.9571, 0.9365], ["O", 0.476, 0.715, 0.9006], ["N", 0.2136, 0.5293, 0.8481], ["O", 0.9582, 0.6331, 0.7983], ["O", 0.0044, 0.9792, 0.8971], ["Hf", 0.6242, 0.3424, 0.5941], ["Hf", 0.1369, 0.6924, 0.8209], ["Mg", 0.614, 0.5973, 0.532], ["Hf", 0.3397, 0.4638, 0.892], ["O", 0.0183, 0.7063, 0.8719], ["O", 0.5468, 0.4248, 0.6518], ["O", 0.0291, 0.2037, 0.8649], ["O", 0.2171, 0.7676, 0.5839], ["Hf", 0.8977, 0.2978, 0.5883], ["O", 0.9892, 0.9533, 0.4938], ["O", 0.8694, 0.3849, 0.4595], ["Hf", 0.5177, 0.8174, 0.6923], ["Hf", 0.5995, 0.1849, 0.7611], ["O", 0.5136, 0.2581, 0.547], ["O", 0.0038, 0.3706, 0.791], ["O", 0.5643, 0.2237, 0.9638], ["Hf", 0.8396, 0.5538, 0.6344], ["Mg", 0.1675, 0.4057, 0.5936], ["O", 0.0602, 0.7233, 0.9568], ["O", 0.3986, 0.8845, 0.4607], ["N", 0.7259, 0.6102, 0.5891], ["Hf", 0.1341, 0.1051, 0.904], ["O", 0.7349, 0.0261, 0.959], ["N", 0.3547, 0.3558, 0.4656], ["O", 0.8876, 0.8717, 0.9827], ["O", 0.4044, 0.8447, 0.977], ["N", 0.4016, 0.6756, 0.6723], ["Hf", 0.0989, 0.0884, 0.6395], ["Hf", 0.3834, 0.396, 0.5295], ["O", 0.2528, 0.3038, 0.8888], ["O", 0.9945, 0.3912, 0.7016], ["O", 0.1007, 0.1701, 0.9635], ["O", 0.6839, 0.0559, 0.7887], ["Hf", 0.3663, 0.1538, 0.593], ["O", 0.4202, 0.6195, 0.7844], ["O", 0.5164, 0.7566, 0.5896], ["Hf", 0.0964, 0.3664, 0.8469], ["N", 0.4599, 0.8794, 0.8284], ["O", 0.8737, 0.7448, 0.6394], ["N", 0.261, 0.2651, 0.5535], ["O", 0.7799, 0.749, 0.9046], ["O", 0.5076, 0.5119, 0.4907], ["O", 0.7478, 0.0326, 0.8754], ["O", 0.3829, 0.3738, 0.979], ["Hf", 0.8424, 0.7069, 0.8449], ["N", 0.5989, 0.6652, 0.9766], ["O", 0.9822, 0.0637, 0.7848], ["Mg", 0.3213, 0.9523, 0.7939], ["Hf", 0.6137, 0.3733, 0.853], ["Mg", 0.1472, 0.3182, 0.6788], ["Hf", 0.3603, 0.2096, 0.8382], ["Hf", 0.3256, 0.0405, 0.7026], ["N", 0.2804, 0.1825, 0.658], ["O", 0.4038, 0.9354, 0.653], ["O", 0.0016, 0.4508, 0.8944], ["N", 0.6506, 0.799, 0.7446], ["O", 0.231, 0.7343, 0.4888], ["N", 0.0264, 0.5402, 0.4968], ["N", 0.5922, 0.05, 0.4782], ["O", 0.5116, 0.4828, 0.5727], ["Mg", 0.0902, 0.5908, 0.915], ["Hf", 0.5219, 0.5962, 0.6313], ["O", 0.8966, 0.1462, 0.6371], ["N", 0.3436, 0.4091, 0.7246], ["N", 0.4633, 0.0101, 0.5667], ["O", 0.2652, 0.0663, 0.8586], ["O", 0.1161, 0.6651, 0.6614], ["Mg", 0.6194, 0.0978, 0.6635], ["Hf", 0.6351, 0.1232, 0.9169], ["O", 0.2402, 0.53, 0.9432], ["O", 0.7322, 0.2762, 0.8926], ["N", 0.154, 0.126, 0.4701], ["O", 0.7256, 0.183, 0.7091], ["Hf", 0.0565, 0.7804, 0.6168], ["Hf", 0.8815, 0.2489, 0.6879], ["Hf", 0.1422, 0.131, 0.5363], ["O", 0.2579, 0.4386, 0.6475], ["O", 0.4096, 0.9033, 0.736], ["Hf", 0.8421, 0.3982, 0.9164], ["O", 0.1583, 0.9601, 0.6832], ["N", 0.7563, 0.6907, 0.4998], ["O", 0.0413, 0.1643, 0.7051], ["O", 0.7504, 0.5014, 0.8696], ["Hf", 0.5389, 0.7458, 0.7958], ["O", 0.523, 0.4778, 0.8992], ["O", 0.7308, 0.1759, 0.5804], ["Hf", 0.2547, 0.5799, 0.69], ["Hf", 0.0655, 0.9536, 0.7445], ["Mg", 0.8631, 0.042, 0.587], ["O", 0.7717, 0.391, 0.5544], ["Hf", 0.3661, 0.8762, 0.594], ["O", 0.221, 0.0663, 0.7552], ["Hf", 0.1445, 0.6438, 0.53], ["Mg", 0.9084, 0.0416, 0.8436], ["N", 0.6498, 0.6856, 0.6642], ["N", 0.1689, 0.5753, 0.7542], ["Hf", 0.9966, 0.5145, 0.7507], ["N", 0.2197, 0.0344, 0.5868], ["O", 0.8635, 0.5881, 0.7082], ["O", 0.5234, 0.2107, 0.6274], ["O", 0.156, 0.8422, 0.7825]]}, "structure_after_r2scan": {"lattice_angstrom": [[11.106, 0.0, 0.0], [0.0, 11.106, 0.0], [0.0, 0.0, 31.301]], "sites_fractional": [["Si", 0.0395, 0.0282, 0.451], ["Ge", 0.2495, 0.2417, 0.4373], ["Si", 0.983, 0.4758, 0.4523], ["Ge", 0.2848, 0.7829, 0.438], ["Si", 0.5, 0.9802, 0.4437], ["Ge", 0.7592, 0.2588, 0.4607], ["Si", 0.4662, 0.4474, 0.4433], ["Ge", 0.7489, 0.7234, 0.4448], ["Si", 0.1148, 0.3752, 0.4], ["Ge", 0.389, 0.1169, 0.3969], ["Si", 0.1253, 0.8856, 0.3997], ["Ge", 0.3842, 0.6147, 0.4003], ["Si", 0.627, 0.3577, 0.4021], ["Ge", 0.8796, 0.1289, 0.4059], ["Si", 0.627, 0.8643, 0.3992], ["Ge", 0.8901, 0.6141, 0.3996], ["Si", 0.9981, 0.2467, 0.3565], ["Ge", 0.2491, 0.003, 0.354], ["Si", 0.0052, 0.7525, 0.3564], ["Ge", 0.2433, 0.4998, 0.3562], ["Si", 0.5053, 0.2497, 0.3544], ["Ge", 0.7541, 0.0009, 0.3584], ["Si", 0.5037, 0.7438, 0.3552], ["Ge", 0.7427, 0.4968, 0.3573], ["Si", 0.1223, 0.125, 0.3105], ["Ge", 0.3778, 0.375, 0.3105], ["Si", 0.1223, 0.625, 0.3105], ["Ge", 0.3778, 0.875, 0.3105], ["Si", 0.6223, 0.125, 0.3105], ["Ge", 0.8778, 0.375, 0.3105], ["Si", 0.6223, 0.625, 0.3105], ["Ge", 0.8778, 0.875, 0.3105], ["Si", 0.0027, 0.0, 0.2661], ["Ge", 0.2472, 0.25, 0.2661], ["Si", 0.0027, 0.5, 0.2661], ["Ge", 0.2472, 0.75, 0.2661], ["Si", 0.5027, 0.0, 0.2661], ["Ge", 0.7472, 0.25, 0.2661], ["Si", 0.5027, 0.5, 0.2661], ["Ge", 0.7472, 0.75, 0.2661], ["Si", 0.1223, 0.375, 0.2218], ["Ge", 0.3778, 0.125, 0.2218], ["Si", 0.1223, 0.875, 0.2218], ["Ge", 0.3778, 0.625, 0.2218], ["Si", 0.6223, 0.375, 0.2218], ["Ge", 0.8778, 0.125, 0.2218], ["Si", 0.6223, 0.875, 0.2218], ["Ge", 0.8778, 0.625, 0.2218], ["Si", 0.0027, 0.25, 0.1774], ["Ge", 0.2472, 0.0, 0.1774], ["Si", 0.0027, 0.75, 0.1774], ["Ge", 0.2472, 0.5, 0.1774], ["Si", 0.5027, 0.25, 0.1774], ["Ge", 0.7472, 0.0, 0.1774], ["Si", 0.5027, 0.75, 0.1774], ["Ge", 0.7472, 0.5, 0.1774], ["Si", 0.1223, 0.125, 0.1331], ["Ge", 0.3778, 0.375, 0.1331], ["Si", 0.1223, 0.625, 0.1331], ["Ge", 0.3778, 0.875, 0.1331], ["Si", 0.6223, 0.125, 0.1331], ["Ge", 0.8778, 0.375, 0.1331], ["Si", 0.6223, 0.625, 0.1331], ["Ge", 0.8778, 0.875, 0.1331], ["Si", 0.0062, 0.0024, 0.0885], ["Ge", 0.2447, 0.2472, 0.0858], ["Si", 1.0, 0.5027, 0.0863], ["Ge", 0.2427, 0.7495, 0.0887], ["Si", 0.4982, 0.0079, 0.0885], ["Ge", 0.7457, 0.2542, 0.0869], ["Si", 0.4963, 0.5057, 0.0906], ["Ge", 0.748, 0.7499, 0.0902], ["Si", 0.118, 0.3751, 0.0407], ["Ge", 0.3774, 0.1256, 0.0381], ["Si", 0.1231, 0.8749, 0.0428], ["Ge", 0.3743, 0.6282, 0.0447], ["Si", 0.6136, 0.3888, 0.0455], ["Ge", 0.8876, 0.1317, 0.0442], ["Si", 0.6183, 0.8761, 0.0491], ["Ge", 0.8749, 0.6321, 0.0416], ["Si", 0.0024, 0.2507, 0.9945], ["Ge", 0.2781, 0.9576, 0.9933], ["Si", 0.9825, 0.776, 0.9987], ["Ge", 0.2686, 0.4828, 0.9978], ["Si", 0.481, 0.2843, 0.0007], ["Ge", 0.7691, 0.98, 0.0087], ["Si", 0.496, 0.7603, 0.0045], ["Ge", 0.6952, 0.5569, 0.0039], ["Mg", 0.0874, 0.2074, 0.7684], ["Hf", 0.6245, 0.6417, 0.9104], ["O", 0.6296, 0.3347, 0.793], ["O", 0.4105, 0.3986, 0.8322], ["Hf", 0.3823, 0.8749, 0.8872], ["Mg", 0.8715, 0.8443, 0.5207], ["O", 0.8969, 0.8879, 0.7242], ["O", 0.4423, 0.1274, 0.7947], ["O", 0.9811, 0.7299, 0.5567], ["Hf", 0.683, 0.8001, 0.6043], ["O", 0.9018, 0.324, 0.968], ["O", 0.9681, 0.1749, 0.5528], ["O", 0.4718, 0.1648, 0.7088], ["O", 0.5043, 0.0077, 0.8991], ["O", 0.648, 0.6887, 0.834], ["O", 0.9488, 0.4953, 0.5951], ["Mg", 0.8205, 0.9242, 0.9178], ["Hf", 0.6028, 0.0844, 0.5388], ["Mg", 0.8778, 0.574, 0.5392], ["O", 0.9918, 0.9581, 0.6113], ["O", 0.2148, 0.2951, 0.8032], ["O", 0.2525, 0.5176, 0.5499], ["O", 0.0608, 0.2905, 0.6201], ["Hf", 0.7761, 0.7636, 0.7014], ["Hf", 0.3995, 0.3208, 0.6765], ["O", 0.6457, 0.9238, 0.6566], ["Hf", 0.3019, 0.4777, 0.7831], ["Mg", 0.7801, 0.9356, 0.7699], ["O", 0.2237, 0.7924, 0.8672], ["O", 0.7814, 0.3711, 0.6402], ["O", 0.7411, 0.5176, 0.9508], ["O", 0.7479, 0.9314, 0.5609], ["O", 0.8471, 0.8718, 0.8224], ["Mg", 0.0954, 0.8398, 0.908], ["Mg", 0.59, 0.997, 0.839], ["O", 0.5097, 0.2316, 0.8734], ["O", 0.2274, 0.9629, 0.9376], ["O", 0.4745, 0.7348, 0.9035], ["N", 0.2024, 0.5313, 0.8477], ["O", 0.9463, 0.6355, 0.7986], ["O", 0.9971, 0.9838, 0.8973], ["Hf", 0.6149, 0.3418, 0.5946], ["Hf", 0.1257, 0.6964, 0.8208], ["Mg", 0.634, 0.5613, 0.531], ["Hf", 0.3275, 0.464, 0.8912], ["O", 0.0082, 0.7111, 0.8717], ["O", 0.5351, 0.428, 0.6509], ["O", 0.0178, 0.2049, 0.8642], ["O", 0.2046, 0.7724, 0.5823], ["Hf", 0.8883, 0.3109, 0.5866], ["O", 0.9836, 0.9612, 0.4929], ["O", 0.8746, 0.3808, 0.4582], ["Hf", 0.5056, 0.8213, 0.6907], ["Hf", 0.5909, 0.1879, 0.762], ["O", 0.5039, 0.2555, 0.5484], ["O", 0.9968, 0.3758, 0.7888], ["O", 0.5641, 0.2253, 0.9651], ["Hf", 0.8235, 0.5622, 0.6369], ["Mg", 0.1696, 0.4072, 0.5915], ["O", 0.0514, 0.7268, 0.9565], ["O", 0.3925, 0.8878, 0.4587], ["N", 0.7103, 0.6177, 0.5898], ["Hf", 0.1263, 0.1109, 0.9041], ["O", 0.7231, 0.0271, 0.9578], ["N", 0.3542, 0.3543, 0.4636], ["O", 0.8806, 0.8756, 0.9828], ["O", 0.3989, 0.8503, 0.9796], ["N", 0.392, 0.6783, 0.6716], ["Hf", 0.0891, 0.0983, 0.6383], ["Hf", 0.3815, 0.397, 0.5284], ["O", 0.2382, 0.3037, 0.8889], ["O", 0.9789, 0.4053, 0.6986], ["O", 0.0916, 0.176, 0.9631], ["O", 0.6788, 0.0611, 0.789], ["Hf", 0.3631, 0.158, 0.5917], ["O", 0.4126, 0.6171, 0.7807], ["O", 0.5017, 0.7661, 0.5917], ["Hf", 0.084, 0.3675, 0.8459], ["N", 0.45, 0.8778, 0.8265], ["O", 0.862, 0.7547, 0.6366], ["N", 0.2556, 0.2698, 0.5522], ["O", 0.7698, 0.7565, 0.9039], ["O", 0.5146, 0.5006, 0.4891], ["O", 0.7415, 0.0395, 0.8748], ["O", 0.3792, 0.3736, 0.979], ["Hf", 0.8313, 0.7111, 0.8445], ["N", 0.5931, 0.6683, 0.9779], ["O", 0.9757, 0.0687, 0.7836], ["Mg", 0.3169, 0.9588, 0.7918], ["Hf", 0.6012, 0.3841, 0.8536], ["Mg", 0.136, 0.3299, 0.6777], ["Hf", 0.3518, 0.212, 0.8396], ["Hf", 0.3151, 0.0459, 0.7008], ["N", 0.2713, 0.1895, 0.6563], ["O", 0.3939, 0.9419, 0.6516], ["O", 0.9907, 0.4548, 0.8929], ["N", 0.64, 0.8086, 0.7434], ["O", 0.2288, 0.7363, 0.4878], ["N", 0.025, 0.5429, 0.4975], ["N", 0.5869, 0.0484, 0.4786], ["O", 0.5048, 0.482, 0.5716], ["Mg", 0.081, 0.5937, 0.9146], ["Hf", 0.5112, 0.5998, 0.6294], ["O", 0.8916, 0.155, 0.6365], ["N", 0.3188, 0.4081, 0.7236], ["N", 0.4563, 0.0119, 0.5656], ["O", 0.2582, 0.066, 0.8594], ["O", 0.1061, 0.6749, 0.6606], ["Mg", 0.6105, 0.1008, 0.6656], ["Hf", 0.6264, 0.1307, 0.9152], ["O", 0.2312, 0.5293, 0.9434], ["O", 0.7227, 0.2828, 0.891], ["N", 0.1501, 0.1298, 0.4684], ["O", 0.7174, 0.1886, 0.7095], ["Hf", 0.0424, 0.7873, 0.6153], ["Hf", 0.8716, 0.2571, 0.687], ["Hf", 0.1358, 0.1374, 0.5355], ["O", 0.2522, 0.4482, 0.6455], ["O", 0.3979, 0.908, 0.7342], ["Hf", 0.8323, 0.4031, 0.9158], ["O", 0.1461, 0.9701, 0.6821], ["N", 0.757, 0.6939, 0.5], ["O", 0.0349, 0.1801, 0.7037], ["O", 0.7406, 0.5094, 0.8698], ["Hf", 0.5289, 0.7461, 0.7933], ["O", 0.5092, 0.4933, 0.8974], ["O", 0.7268, 0.1867, 0.5797], ["Hf", 0.243, 0.5867, 0.689], ["Hf", 0.0588, 0.9574, 0.7442], ["Mg", 0.8558, 0.0527, 0.5862], ["O", 0.7565, 0.406, 0.5525], ["Hf", 0.3536, 0.8827, 0.5928], ["O", 0.2136, 0.0714, 0.7542], ["Hf", 0.1437, 0.65, 0.5299], ["Mg", 0.9026, 0.0485, 0.8431], ["N", 0.6392, 0.6904, 0.6632], ["N", 0.157, 0.583, 0.7542], ["Hf", 0.9855, 0.5233, 0.7497], ["N", 0.2127, 0.0413, 0.5855], ["O", 0.8516, 0.603, 0.7071], ["O", 0.5176, 0.2098, 0.6283], ["O", 0.1463, 0.8462, 0.7823]]}, "definitions": "The barrier for holes is the channel's valence edge less the insulator's, and that for electrons is the insulator's conduction edge less the channel's. By our own rule, the glass's valence edge passes over one filled level for every 20 anions, which in oxides usually puts it 0.2 to 0.7 eV under the highest, and with nitrogen can put it further. Its conduction edge passes over up to as many empty levels that are spread over fewer than ten atoms.", "run_times": ["r²SCAN and HSE06 on the channel's crystal in our DFT code (8 atoms): 40 s on 16 vCPUs (AMD EPYC).", "melt, quench and vibrations of the glass with PET-MAD, 6 runs (109 atoms): 2,647 to 2,708 s each on 4 vCPUs (AMD EPYC).", "r²SCAN relaxation of the glass in our DFT code, 6 runs (109 atoms): 307 to 962 s each on 16 vCPUs (AMD EPYC, Intel Xeon).", "levels of the glass in our DFT code, once with HSE06 and twice with dielectric-dependent PBE0, 6 runs (109 atoms): 606 to 1,648 s each on 16 vCPUs (AMD EPYC, Intel Xeon).", "melt and quench of the insulator on the channel with PET-MAD, 10 runs (230 atoms): 493 to 1,483 s each on 16 vCPUs (AMD EPYC, Intel Xeon).", "r²SCAN relaxation of the stack in our DFT code, 10 runs (230 atoms): 361 to 1,112 s each on 16 vCPUs (AMD EPYC, Intel Xeon)."]}